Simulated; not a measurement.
{"film": "amorphous In–Sn–Zn oxide (In:Sn:Zn = 1:1:1)", "defect": "an oxygen vacancy", "series": "Oxygen vacancies in amorphous In–Sn–Zn oxide (In:Sn:Zn = 1:1:1), from site to site", "method": "Plane-wave PAW DFT in our DFT code, at the one k-point (¼, ¼, ¼) and at the film's own fixed lattice. r²SCAN found the structures, with the middle of a smooth cutoff at 330 eV in the searches and then at 540 eV. HSE06, DD-PBE0 and HISS are single points at those structures, at 510 eV. DD-PBE0 has 1/ε∞ = 0.256 of exact exchange, by the film's calculated ε∞, and HISS is a double range-separated hybrid. An even number of electrons was relaxed without spin, and then tested for a lower magnetic state in r²SCAN, but in the hybrids only at saddles with a narrow gap. \"HSE06, relaxed\" is no single point, but has each structure converged again in HSE06. At each charge DFT relaxed starting structures about the site, and for a full shell that stayed there a learned potential proposed more. The lowest form at the site was taken, which needn't be the lowest in the cell. Where hops were searched, it then settled, step by step, into any lower minimum that it reaches with its electrons kept, either over less than 0.2 eV or, if that minimum is no hop away, by a way no higher than its lowest hop. Values are for the settled form unless they say otherwise. A vacancy lies at that O site of the perfect film which is left over when all O are matched to those by the least movement, so it can move while trapped electrons stay on some of the same metals. An ionised one often settles at another site, and its main level then includes that move. Annealing, which wasn't done, would let an ionised one find lower sites and the glass close up further about it, and so raise its levels. Where no other start held two electrons, some moved metals or an O by 1 to 3 Å to make room for them, and how fast such a form arises is unknown. A formation energy has the Fermi level at the conduction edge, counts O from ½O₂ and H from ½H₂ at rest, and has Kumagai and Oba's correction for a charge's images. A level (q/q′) is the Fermi level at which those charges tie. Levels are counted from the same method's conduction edge in the perfect cell, with its atoms at rest, so a negative one is in the gap and a positive one in the band. That edge is at Γ, from a 2×2×2 mesh. Electrons that spread over more than a quarter of the atoms are the band's, and give no value. Atoms' shares and charges, lengths and harmonic wavenumbers are r²SCAN's. A free energy adds the ideal gas and three modes for each atom that comes or goes, and no other change in the film's vibrations or edges. To see whether the glass itself had relaxed, each full shell's form was undone, with any missing O put back in the best of up to 25 holes. A form one hop away wasn't, and may include such a gain. It's the end of one of the lowest few hops, and others may end lower. A metal counts as bonded to O and to H within 2.65 and 2.45 Å for In, 2.6 and 2.35 Å for Sn and 2.5 and 2.25 Å for Zn. A bond to O is broken or made if it passes that by 0.15 Å on both sides. Coordinates are in Å from the O, the vacant site, the H or the middle of two H.", "film's_making": "The film is modelled by 6 cubic and periodic cells of 150 atoms, with no surface and no hydrogen of their own. They're fully oxidised (In at +3, Sn at +4, Zn at +2), so no cation dopes them, and they have no carriers. A learned potential cooled each from a melt, at 30 K/ps from 1,900 to 700 K, at no pressure. Its cations began mixed at random, and cells so small can't show whether they would separate. 1 more of this film's cells was dropped for beginning to crystallise. r²SCAN relaxed the cells to zero pressure, though a cube keeps a shear stress, mostly of 1 to 2 GPa, and aged them: it put a vacancy (neutral, and +2) or a proton at each O, or a hydride beside each metal atom, relaxed, undid that and relaxed again, and kept forms that were over 0.04 eV lower with no O–O or metal–metal bond. A wider search can still find lower ones. A sputtered or ALD film isn't made so, and its structure may differ.", "known_errors": "A random sample of defects was repeated, across some tens of amorphous oxides of In or Sn with various other cations. At the same structures, 34 r²SCAN levels differed in VASP by 0.03 eV, and 70 formation energies by 0.05 (root mean squares; 2 and 4% of the gap). From each method's conduction edge, 136 levels lay on average 0.53 eV higher in r²SCAN than in the RPA with G₀W₀'s edge, and 0.38 higher in HSE06 (20 and 14% of G₀W₀'s gap). DD-PBE0's and HISS's differed from the RPA's by 2 and 4% of it (root mean squares), though their gaps are 19 and 23% wider. None of those was a one-electron level, or that of a hydroxyl's own search. The following tests are of the same methods in amorphous In–Ga–Zn oxides, and not in this film. At 34 sites r²SCAN's search was repeated with twice the effort and another seed. Of their 60 forms, 49 kept their energy within 0.05 eV. Seven came out lower, by up to 0.4 eV (about 30% of r²SCAN's gap), and four higher, by up to 0.75. Forms in five compositions were relaxed again in cells eight times as large, in r²SCAN at the lower cutoff and with no new search. Some bare vacancies then gave their electrons to the band, and fell by 0.4 to 1.5 eV (30% of r²SCAN's gap or more), so the small cell can hold forms that a film wouldn't. They were all three neutral ones whose filled level lay within 0.3 eV of the conduction edge, three of 13 from there to 0.7, and seven of nine at +1 within 0.6, but none of 13 deeper forms. With electrons kept at the defect, 39 levels moved by 0.05 eV (root mean square; 4% of that gap), and 81 formation energies by 0.06, but 20 others, in which more than five atoms move over 0.5 Å, by 0.18 (15%). Where the ionised vacancy barely stays at its site, how far it settles depends on the search. ", "lab_check": "Nothing that this method gives for defects in this film has been checked against measurements. Against six measured amorphous oxides with Sn or Mg, HSE06's gaps were on average 31% too narrow, and HISS's and DD-PBE0's 12 and 15% off (root mean squares). What follows is of the same method in oxides of In, Ga and Zn alone. We found no measured thermodynamic level or formation energy of this defect in an amorphous film, so those and their trends with composition are unchecked. In crystalline ZnO, each method makes the vacancy deep, with no stable +1 charge, as is observed. Its filled level's depth there was 32% (1.0 eV) less than its absorption peak's energy in HSE06, which misses our bar of 0.8 eV, and 9 to 11% less in DD-PBE0 and HISS. With no bar set, 53 neutral vacancies' filled levels in amorphous InGaZnO₄ were compared with the mean optical depths of states in two sorts of transistor, which were put down to vacancies only by comparison with DFT. On average HSE06's were 17 and 31% too shallow, DD-PBE0's 36 and 13% too deep, and HISS's within 15%. HSE06's gap of amorphous InGaZnO₄ is 21% under measured ones, and DD-PBE0's and HISS's are 8 to 9% over.", "cell": {"atoms": "In20 Sn20 Zn20 O90", "side_Å": 12.32, "film's_density_g/cm³": 6.49}, "site": "cell 4, site 90 (InSn2), an O that was chosen at random, apart from its cell's others", "that_O_in_the_perfect_film": {"its_metals_(and_how_many_O_each_has)": "Sn at 2.06 Å (5 O), Sn at 2.09 Å (6 O), In at 2.12 Å (5 O)", "Bader_charge_e": -1.29, "electron's_potential_energy_over_the_mean_at_O_eV": -0.3, "atoms_within_3.5_Å_xyz": "O 0.00 0.00 0.00; Sn 0.23 1.04 -1.77; Sn 0.25 1.59 1.33; In -0.92 -1.79 0.68; O 0.92 2.41 -0.44; O -1.72 1.93 1.33; O -0.95 -0.29 -2.76; O 0.28 -2.82 -0.77; O -0.16 0.63 3.06; O 2.33 1.02 2.00; O 2.77 -1.65 0.73; O -2.03 -1.51 2.33; O -1.19 2.38 -2.19; Sn -1.11 -2.30 -2.35"}, "cell's_gap_eV": {"r²SCAN": 1.08, "HSE06": 2.17, "DD-PBE0": 2.92, "HISS": 3.11, "HSE06, relaxed": 2.24}, "calculated_static_permittivity_in_the_correction": 15.0, "charges": [{"charge": "+2", "starting_structures": "29, of which 2 went to another place or bonding", "has_settled_at_another_O_site": {"its_metals_(and_how_many_O_each_has)": "Zn at 1.86 Å (4 O), Sn at 2.03 Å (6 O), Sn at 2.08 Å (6 O)", "Bader_charge_e": -1.28, "electron's_potential_energy_over_the_mean_at_O_eV": 0.26}, "from_the_chosen_site_Å": 4.07, "film's_change": {"furthest_move": "O by 2.90 Å", "move_over_0.5_Å": "9 O and 2 Zn", "bonds_broken": "2 In–O, 1 Sn–O and 1 Zn–O", "bonds_made": "3 In–O, 3 Sn–O and 3 Zn–O"}, "atoms_within_3.5_Å_xyz": "Zn -0.65 1.15 -0.99; O -1.53 -0.67 -0.80; O 1.20 -0.62 1.58; O 0.17 2.06 0.62; Sn -0.06 -2.04 -0.85; Sn 0.08 0.94 2.38; O 1.30 1.44 -1.79; O -1.72 -0.16 2.20; O -0.63 -2.69 0.92; O 0.63 -1.26 -2.55; Zn -2.38 -1.64 1.09; O 1.91 -2.45 -0.13; Sn 3.12 -0.91 0.86; O -2.99 1.69 0.15", "formation_energy_eV": {"r²SCAN": 1.4, "HSE06": 1.52, "DD-PBE0": 2.19, "HISS": 2.71, "HSE06, relaxed": 1.57}, "of_which_the_images'_correction_in_r²SCAN_eV": 0.4, "formation_energy_at_the_chosen_site,_before_it_settles_eV": {"r²SCAN": 2.04, "HSE06": 2.1, "DD-PBE0": 2.76, "HISS": 3.02, "HSE06, relaxed": 2.22}}, {"charge": "+1", "starting_structures": "5, of which 5 gave electrons to the conduction band", "no_form": "r²SCAN found none here, and the hybrids weren't tried."}, {"charge": "0", "starting_structures": "32, of which 9 gave electrons to the conduction band", "trapped_electrons": {"of_the_highest_filled_level": "In with 3 O has 21% (and gains 0.69 e), Sn with 5 O has 12% (and gains 0.44 e)", "closest_of_those_metals": "In–Sn at 2.87 Å, against 3.64 in the perfect film"}, "film's_change": {"furthest_move": "O by 1.09 Å", "move_over_0.5_Å": "4 O and 1 Sn", "bonds_broken": "1 In–O and 1 Sn–O", "bonds_made": "1 In–O, 1 Sn–O and 1 Zn–O"}, "atoms_within_3.5_Å_xyz": "Sn 0.10 1.28 1.19; In -0.84 -1.38 0.67; O 0.97 1.90 -0.54; O -1.84 1.72 1.29; O 0.30 -2.72 -0.76; O -0.77 0.00 -2.77; Sn 0.50 1.75 -2.47; O 2.29 0.97 2.01; O -0.23 0.66 3.12; Sn -1.03 -2.07 -2.30; O 2.76 -1.73 0.71; O -2.26 -2.43 -0.72", "trapped_electrons'_Kohn–Sham_level_eV": {"r²SCAN": -0.5, "HSE06": -1.09, "DD-PBE0": -1.79, "HISS": -1.66, "HSE06, relaxed": -1.16}, "formation_energy_eV": {"r²SCAN": 3.03, "HSE06": 2.83, "DD-PBE0": 2.86, "HISS": 3.24, "HSE06, relaxed": 2.84}}], "level_(+2/0)_from_the_conduction_edge_eV": {"r²SCAN": 0.81, "HSE06": 0.66, "DD-PBE0": 0.33, "HISS": 0.27, "HSE06, relaxed": 0.64}, "stable_charge_at_the_conduction_edge,_before_any_hop": {"r²SCAN": "+2", "HSE06": "+2", "DD-PBE0": "+2", "HISS": "+2", "HSE06, relaxed": "+2"}, "those_methods_agree_on_it": true, "levels_with_every_charge_at_the_chosen_site_eV": {"(+2/0)": {"r²SCAN": 0.5, "HSE06": 0.37, "DD-PBE0": 0.05, "HISS": 0.11, "HSE06, relaxed": 0.31}}, "repeats": [{"method": "Exact exchange with RPA correlation in our DFT code, on r²SCAN's orbitals, with a screening cutoff of 200 eV and at the same k-point and structures. The program warns of so coarse a mesh, but in one InGaZnO₄ cell a 2×2×2 one moved a level and two barriers by under 0.01 eV (about 1% of a barrier). The gap and the edge are G₀W₀'s, on r²SCAN, with a 2×2×2 mesh and a screening cutoff of 100 eV, and the images' correction is r²SCAN's.", "cell's_gap_eV": 2.46, "level_(+2/0)_from_the_conduction_edge_eV": 0.35}], "notes": ["At charge 0, the film doesn't go back once the defect is undone, but in r²SCAN stays 0.54 eV over where it began."], "note_on_the_runs": "A run of rough relaxations has up to four, with the time of all and the steps of the longest.", "run_times": ["rough r²SCAN relaxations of a search, in our DFT code, 50 runs (149 to 150 atoms): 56 to 2,410 s each on 4 vCPUs (AMD EPYC, Intel Xeon).", "relaxations with a learned potential, and not DFT, 2 runs (149 atoms): 6 to 8 s each on one shared H100.", "r²SCAN relaxation and single point, in our DFT code, 5 runs (149 to 150 atoms): 197 to 342 s each on 8 vCPUs (AMD EPYC, Intel Xeon).", "single points in HSE06, DD-PBE0, HISS, with the search for lower states, in our DFT code, 3 runs (149 to 150 atoms): 40 to 52 s each on one H100.", "HSE06 relaxation and single point, in our DFT code, 2 runs (149 to 150 atoms): 21 to 26 s each on one H100.", "HSE06 relaxation and single point, in our DFT code, 2 runs (149 atoms): 404 to 430 s each on 16 vCPUs (AMD EPYC).", "single points in HSE06, DD-PBE0, HISS, with the search for lower states, in our DFT code (149 atoms): 709 s on 16 vCPUs (AMD EPYC).", "the molecule O₂ in each method, in our DFT code (2 atoms): 66 s on one H200.", "r²SCAN force constants by finite differences, in our DFT code (150 atoms): 210 s on 8 vCPUs (AMD EPYC).", "single point with r²SCAN, then GW, in our DFT code (150 atoms): 38 s on one H100.", "single point with r²SCAN, then the RPA, in our DFT code, 2 runs (149 atoms): 71 to 73 s each on one H100.", "single points in r²SCAN, HSE06, DD-PBE0, HISS, with the search for lower states, in our DFT code (150 atoms): 2,543 s on 32 vCPUs (Intel Xeon).", "single points in HSE06, with the search for lower states, in our DFT code (150 atoms): 622 s on 32 vCPUs (AMD EPYC)."]}